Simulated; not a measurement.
{"formula": "TiS2", "space_group": "P-3m1", "property": "relaxed structure and ground state", "method": {"name": "rVV10", "program": "VASP 6.6.1", "in_general": "The crystal is relaxed with density functional theory in VASP, a plane-wave PAW code, using rVV10, a nonlocal van der Waals functional, with spin. DFT starts from a learned potential's guess (PET-MAD or PET-OMat) where that lies near the starting structure, and from the starting structure too where the guess goes far. A few collinear magnetic orders are tried wherever a moment survives, and the relaxation keeps the starting symmetry unless such an order lowers it. All this is at 0 K, for perfectly ordered crystals, without zero-point energy, spin–orbit coupling or a Hubbard U. VASP gives the energies, forces and stresses, and our own optimiser moves the atoms and the cell, with the stress corrected for the finite cutoff."}, "structure": {"cell": {"a": 3.442, "c": 5.711}, "sites": [["Ti", "1a", 0, 0, 0], ["S", "2d", "1/3", "2/3", 0.2491]], "relaxed_in": "rVV10", "starting_structure": "a measured one from the Crystallography Open Database", "before_relaxation": {"space_group": "P-3m1", "cell": {"a": 3.412, "c": 5.695}, "sites": [["Ti", "1a", 0, 0, 0], ["S", "2d", "1/3", "2/3", 0.25]]}}, "values": {"volume_Å3_per_atom": 19.53, "density_g_per_cm3": 3.17, "formation_energy_eV_per_atom": -1.353, "band_gap_eV": 0.0, "magnetic_order": "none"}, "measured": ["Measured at an unlisted temperature: a = 3.412 Å and c = 5.695 Å (Ehrlich, Zeitschrift für anorganische und allgemeine Chemie 260, 1, 1949; COD 1537865). The relaxed volume is 2.0% larger. In the measured cell, the relaxed fractional coordinates put every atom within 0.01 Å of its measured place."], "notes_on_the_results": {"notes": ["Relaxed TiS₂: space group P-3m1, 3 atoms in the primitive cell, 19.53 Å³ per atom, 3.17 g/cm³", "Neighbours: Ti has 6 S at 2.44 Å [TiS₆ octahedron]. S has 3 Ti at 2.44 Å. The shortest Ti–Ti distance is 3.44 Å.", "The strongest bonds, judged by their lengths, form layers, and the shortest contact between those is S–S at 3.49 Å.", "Formation energy: −1.353 eV per atom, from hcp Ti (space group P6_3/mmc) and orthorhombic S₈ (space group Fddd).", "Magnetism: no moments. No lower state came from starting with parallel spins.", "Band gap (rVV10): none, as the valence and conduction bands overlap, by at least 0.03 eV. The density of states at the Fermi level, averaged over about 0.1 eV, is 0.08 per eV per atom."]}, "run_times": {"this_calculation": ["VASP, rVV10 single point, 3 runs (3 atoms, light settings): from 15 s (81 k-points, spin-polarised) to 35 s (450 k-points, spin-polarised) on 16 vCPUs, summing to 66 s.", "The learned potential PET-OMat, finite-difference Hessian to precondition DFT's relaxation, 3 runs (3 atoms): 7 to 8 s each on 4 vCPUs (Intel Xeon), summing to 22 s.", "VASP, rVV10 relaxation, 3 runs (3 atoms): from 60 s (196 k-points, 5 steps) to 2.6 min (2,304 k-points, 3 steps) on 16 vCPUs (AMD EPYC), summing to 4.7 min.", "VASP, rVV10 single point with band energies (3 atoms, 972 k-points, bands at 1,109 k-points): 81 s on 16 vCPUs (AMD EPYC).", "Together these used 1.9 vCPU-hours."]}}